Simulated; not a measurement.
{"formula": "RbAgBiF5", "space_group": "C2/c", "property": "Bader charges", "method": {"name": "r²SCAN, with Bader's analysis of the density", "program": "our DFT code", "known_error": "In our tests on over 100 crystals, our DFT code's and VASP's mean charges of an element differed by 0.01 e in the median, and by about 0.3 e at most, in perchlorates, where our DFT code's match a calculation with all the electrons."}, "notes": ["A Bader charge is not an oxidation state: in a salt it's usually smaller, and in an alloy it also counts how the atoms share the space.", "Our own script averages the atoms' charges, and gives any maximum of the density on a bond between two like atoms of a non-metal or metalloid to those atoms.", "The values leave out spin–orbit coupling.", "The remaining notes are on the crystal's structure and ground state.", "r²SCAN puts Cu's and Ag's filled d levels too high, so such a compound's gap is typically 1 to 2 eV too narrow, and can close.", "With spin–orbit coupling a gap in r²SCAN is usually too narrow, so it needn't be nearer the real one than the gap without."], "values": {"mean_charges_e": {"Rb": 0.92, "Ag": 0.76, "Bi": 2.24, "F": -0.78}, "mean_basin_volumes_Å3": {"Rb": 27.1, "Ag": 24.7, "Bi": 17.8, "F": 17.6}}, "structure": {"cell": {"a": 7.11, "b": 11.017, "c": 8.31, "beta": 103.07}, "sites": [["Rb", "4e", 0, 0.3483, 0.25], ["Ag", "4e", 0, 0.664, 0.25], ["Bi", "4a", 0, 0, 0], ["F", "4e", 0, 0.0879, 0.25], ["F", "8f", 0.1088, 0.1808, 0.6044], ["F", "8f", 0.1883, 0.4431, 0.9672]], "relaxed_in": "r²SCAN", "starting_structure": "a calculated one from the Alexandria database"}, "ground_state": {"method": "r²SCAN", "program": "our DFT code", "energy_above_hull_meV_per_atom": 92, "magnetic_order": "none"}, "run_times": {"this_property": ["Our DFT code, r²SCAN single point with Bader charges (16 atoms, 135 k-points): 11 s on 16 vCPUs (Intel Xeon)."]}}